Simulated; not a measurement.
{"formula": "Sr2Pd3Sn", "space_group": "R-3m", "property": "electric field gradients and quadrupole couplings", "method": {"name": "r²SCAN", "program": "our DFT code", "known_error": "In our tests on 74 crystals, 83 quadrupole couplings of various elements lay typically 10% from the measured ones, and within 25% four times in five, though small ones can be far off."}, "notes": ["The gradients are for atoms at rest. Vzz is the tensor's principal value of largest size. A coupling is the size of eQVzz/h, for the isotope's tabulated quadrupole moment Q (Stone, IAEA, INDC(NDS)-0833, 2021).", "Spin–orbit coupling is left out, which can move the gradients at and beside Sn. In our tests it moved some heavy elements' by next to nothing, and Bi's in Bi₂Se₃ by over half.", "The gradient at Pd is what is left of large parts that cancel. In our repeats of gradients over 0.3 × 10²¹ V/m² that passed our other checks, our DFT code's and VASP's sizes differed by over a quarter at 3 of 36 sites of Pd and 12 of 55 of Pt."], "caution": "Some of these results are doubtful; see the notes after them.", "structure": {"cell": {"a": 5.904, "c": 13.121}, "sites": [["Sr", "6c", 0, 0, 0.3727], ["Pd", "9d", 0.5, 0, 0.5], ["Sn", "3a", 0, 0, 0]], "relaxed_in": "r²SCAN", "starting_structure": "a calculated one from the Alexandria database"}, "values": {"sites": {"Sr": {"Vzz_1e21_V_per_m2": 2.53, "asymmetry": 0.0, "isotope": "87Sr", "quadrupole_coupling_size_MHz": 18.6, "highest_NQR_line_MHz": 3.11}, "Pd": {"Vzz_1e21_V_per_m2": -7.33, "asymmetry": 0.2, "Vzz_axis": "at 32° to its shortest bond (to Sn)", "isotope": "105Pd", "quadrupole_coupling_size_MHz": 117, "highest_NQR_line_MHz": 34.8}, "Sn": {"Vzz_1e21_V_per_m2": 3.64, "asymmetry": 0.0}}}, "ground_state": {"method": "r²SCAN", "program": "our DFT code", "energy_above_hull_meV_per_atom": 16, "magnetic_order": "none"}, "notes_on_the_results": {"notes": ["By Löwdin's projections, Pd's d orbitals hold 9.40 electrons, and dxy + dx²−y² − (dxz + dyz)/2 − dz² is +0.07, with z along the axis of Vzz. These counts move charge from anions to cations, so they compare only between sites with like neighbours, and to about 0.03 electron. A positive imbalance makes Vzz more positive, but uneven p orbitals, which aren't counted, often outweigh it.", "At Sr and Sn, a coarser mesh of k-points may change the gradient by up to a quarter, or by 0.04 × 10²¹ V/m² where it is small."]}, "run_times": {"this_property": ["Our DFT code, r²SCAN single point with electric field gradients (6 atoms, 15×15×15 k-mesh): 22 s on 16 vCPUs (AMD EPYC).", "Our DFT code, r²SCAN single point with electric field gradients (6 atoms, 12×12×12 k-mesh): 25 s on 4 vCPUs (AMD EPYC).", "Our DFT code, r²SCAN single point (6 atoms, 9×9×9 k-mesh): 20 s on 4 vCPUs (AMD EPYC).", "Together these used 8.9 vCPU-minutes."]}}